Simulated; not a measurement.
{"formula": "BiGa2Al(BO3)4", "space_group": "C2", "property": "infrared spectrum", "method": {"name": "r²SCAN, from the harmonic vibrations at Γ and the Born charges", "program": "dft", "known_error": "In our tests of r²SCAN on 200 measured infrared and Raman lines of 41 crystals, half of the frequencies were within 1.6% and nine in ten within 7%, soft ones worst, but no intensity was compared with a measurement."}, "notes": ["By symmetry, the optical modes are 26A + 31B, seen in both Raman and infrared spectra.", "Only a few kinds of bond are examined in naming a mode's motion, so it may also stretch others.", "The lines are at their harmonic, transverse frequencies. Stability away from Γ wasn't calculated. Intensities are areas, averaged over directions and for a mole of the formula as it's written. A relative one has the largest as 100. Brackets give the direction of the field that is absorbed. Only the main shares of the kinetic energy are given.", "r²SCAN can greatly overstate the polar distortion of a salt of Pb or Bi, and the frequencies and the static permittivity may then be well off.", "The values leave out spin–orbit coupling.", "The remaining notes are on the crystal's structure and ground state.", "With spin–orbit coupling a gap in r²SCAN is usually too narrow, so it needn't be nearer the real one than the gap without."], "caution": "Some of these results are doubtful; see the notes after them.", "values": {"infrared_active_lines": 57, "strongest_line_cm-1": 1223, "its_intensity_km_per_mol": 2423, "total_intensity_km_per_mol": 18875, "highest_polar_longitudinal_frequency_cm-1": 1441, "lines": [{"frequency_cm-1": 57, "symmetry": "B (⊥ b)", "relative_intensity": 1, "raman_active": true, "kinetic_energy": "Bi 42%, O 39%"}, {"frequency_cm-1": 88, "symmetry": "B (⊥ b)", "relative_intensity": 2, "raman_active": true, "kinetic_energy": "Bi 56%, O 20%, Ga 19%"}, {"frequency_cm-1": 93, "symmetry": "A (∥ b)", "relative_intensity": 3, "raman_active": true, "kinetic_energy": "Bi 56%, O 22%, Ga 15%"}, {"frequency_cm-1": 142, "symmetry": "B (⊥ b)", "relative_intensity": 10, "raman_active": true, "kinetic_energy": "O 61%, Bi 20%"}, {"frequency_cm-1": 171, "symmetry": "B (⊥ b)", "relative_intensity": 0, "raman_active": true, "kinetic_energy": "O 50%, Ga 38%"}, {"frequency_cm-1": 173, "symmetry": "A (∥ b)", "relative_intensity": 0, "raman_active": true, "kinetic_energy": "Ga 71%, O 20%"}, {"frequency_cm-1": 188, "symmetry": "B (⊥ b)", "relative_intensity": 2, "raman_active": true, "kinetic_energy": "O 54%, Ga 41%"}, {"frequency_cm-1": 203, "symmetry": "B (⊥ b)", "relative_intensity": 0, "raman_active": true, "kinetic_energy": "O 83%", "motion": "turns BO₃ groups"}, {"frequency_cm-1": 207, "symmetry": "A (∥ b)", "relative_intensity": 0, "raman_active": true, "kinetic_energy": "O 50%, Ga 31%"}, {"frequency_cm-1": 213, "symmetry": "A (∥ b)", "relative_intensity": 0, "raman_active": true, "kinetic_energy": "O 75%, Ga 19%", "motion": "turns BO₃ groups"}, {"frequency_cm-1": 220, "symmetry": "B (⊥ b)", "relative_intensity": 15, "raman_active": true, "kinetic_energy": "O 68%, Ga 18%"}, {"frequency_cm-1": 230, "symmetry": "A (∥ b)", "relative_intensity": 7, "raman_active": true, "kinetic_energy": "Ga 45%, O 43%"}, {"frequency_cm-1": 238, "symmetry": "B (⊥ b)", "relative_intensity": 4, "raman_active": true, "kinetic_energy": "O 69%"}, {"frequency_cm-1": 263, "symmetry": "A (∥ b)", "relative_intensity": 3, "raman_active": true, "kinetic_energy": "O 69%, Ga 24%"}, {"frequency_cm-1": 265, "symmetry": "B (⊥ b)", "relative_intensity": 10, "raman_active": true, "kinetic_energy": "O 78%"}, {"frequency_cm-1": 280, "symmetry": "B (⊥ b)", "relative_intensity": 26, "raman_active": true, "kinetic_energy": "O 59%, Ga 31%"}, {"frequency_cm-1": 291, "symmetry": "B (⊥ b)", "relative_intensity": 4, "raman_active": true, "kinetic_energy": "O 82%", "motion": "turns BO₃ groups"}, {"frequency_cm-1": 294, "symmetry": "A (∥ b)", "relative_intensity": 6, "raman_active": true, "kinetic_energy": "O 78%, Ga 18%"}, {"frequency_cm-1": 322, "symmetry": "A (∥ b)", "relative_intensity": 4, "raman_active": true, "kinetic_energy": "O 83%"}, {"frequency_cm-1": 338, "symmetry": "B (⊥ b)", "relative_intensity": 17, "raman_active": true, "kinetic_energy": "O 66%, Al 27%"}, {"frequency_cm-1": 356, "symmetry": "A (∥ b)", "relative_intensity": 22, "raman_active": true, "kinetic_energy": "O 74%"}, {"frequency_cm-1": 357, "symmetry": "B (⊥ b)", "relative_intensity": 10, "raman_active": true, "kinetic_energy": "O 59%, Al 28%"}, {"frequency_cm-1": 375, "symmetry": "B (⊥ b)", "relative_intensity": 0, "raman_active": true, "kinetic_energy": "O 87%"}, {"frequency_cm-1": 393, "symmetry": "A (∥ b)", "relative_intensity": 4, "raman_active": true, "kinetic_energy": "O 85%", "motion": "turns BO₃ groups"}, {"frequency_cm-1": 401, "symmetry": "A (∥ b)", "relative_intensity": 13, "raman_active": true, "kinetic_energy": "O 71%, Ga 17%", "motion": "stretches Ga–O"}, {"frequency_cm-1": 410, "symmetry": "B (⊥ b)", "relative_intensity": 9, "raman_active": true, "kinetic_energy": "O 73%", "motion": "turns BO₃ groups"}, {"frequency_cm-1": 420, "symmetry": "B (⊥ b)", "relative_intensity": 17, "raman_active": true, "kinetic_energy": "O 62%, Al 15%", "motion": "stretches Ga–O"}, {"frequency_cm-1": 431, "symmetry": "B (⊥ b)", "relative_intensity": 15, "raman_active": true, "kinetic_energy": "O 59%, Al 17%, B 15%", "motion": "stretches Ga–O"}, {"frequency_cm-1": 437, "symmetry": "A (∥ b)", "relative_intensity": 25, "raman_active": true, "kinetic_energy": "O 60%, Al 26%", "motion": "stretches Al–O and Ga–O"}, {"frequency_cm-1": 443, "symmetry": "B (⊥ b)", "relative_intensity": 12, "raman_active": true, "kinetic_energy": "O 62%, Al 22%", "motion": "stretches Al–O"}, {"frequency_cm-1": 474, "symmetry": "A (∥ b)", "relative_intensity": 3, "raman_active": true, "kinetic_energy": "O 79%", "motion": "stretches Ga–O"}, {"frequency_cm-1": 485, "symmetry": "B (⊥ b)", "relative_intensity": 6, "raman_active": true, "kinetic_energy": "O 64%, Al 28%", "motion": "stretches Al–O"}, {"frequency_cm-1": 511, "symmetry": "A (∥ b)", "relative_intensity": 4, "raman_active": true, "kinetic_energy": "O 67%, Al 18%", "motion": "stretches Al–O and Ga–O"}, {"frequency_cm-1": 589, "symmetry": "B (⊥ b)", "relative_intensity": 0, "raman_active": true, "kinetic_energy": "O 86%", "motion": "bends BO₃ groups"}, {"frequency_cm-1": 593, "symmetry": "A (∥ b)", "relative_intensity": 0, "raman_active": true, "kinetic_energy": "O 89%", "motion": "bends BO₃ groups"}, {"frequency_cm-1": 642, "symmetry": "B (⊥ b)", "relative_intensity": 0, "raman_active": true, "kinetic_energy": "O 85%", "motion": "bends BO₃ groups"}, {"frequency_cm-1": 643, "symmetry": "A (∥ b)", "relative_intensity": 0, "raman_active": true, "kinetic_energy": "O 93%", "motion": "bends BO₃ groups"}, {"frequency_cm-1": 648, "symmetry": "B (⊥ b)", "relative_intensity": 0, "raman_active": true, "kinetic_energy": "O 85%", "motion": "bends BO₃ groups"}, {"frequency_cm-1": 650, "symmetry": "A (∥ b)", "relative_intensity": 0, "raman_active": true, "kinetic_energy": "O 85%", "motion": "bends BO₃ groups"}, {"frequency_cm-1": 680, "symmetry": "B (⊥ b)", "relative_intensity": 47, "raman_active": true, "kinetic_energy": "B 69%, O 30%", "motion": "bends BO₃ groups"}, {"frequency_cm-1": 680, "symmetry": "A (∥ b)", "relative_intensity": 3, "raman_active": true, "kinetic_energy": "O 79%, B 20%", "motion": "bends BO₃ groups"}, {"frequency_cm-1": 683, "symmetry": "B (⊥ b)", "relative_intensity": 11, "raman_active": true, "kinetic_energy": "O 75%, B 24%", "motion": "bends BO₃ groups"}, {"frequency_cm-1": 736, "symmetry": "B (⊥ b)", "relative_intensity": 4, "raman_active": true, "kinetic_energy": "B 58%, O 41%", "motion": "bends BO₃ groups"}, {"frequency_cm-1": 737, "symmetry": "A (∥ b)", "relative_intensity": 4, "raman_active": true, "kinetic_energy": "B 60%, O 39%", "motion": "bends BO₃ groups"}, {"frequency_cm-1": 763, "symmetry": "B (⊥ b)", "relative_intensity": 11, "raman_active": true, "kinetic_energy": "B 69%, O 30%", "motion": "bends BO₃ groups"}, {"frequency_cm-1": 950, "symmetry": "A (∥ b)", "relative_intensity": 0, "raman_active": true, "kinetic_energy": "O 99%", "motion": "stretches B–O symmetrically"}, {"frequency_cm-1": 972, "symmetry": "B (⊥ b)", "relative_intensity": 3, "raman_active": true, "kinetic_energy": "O 98%", "motion": "stretches B–O symmetrically"}, {"frequency_cm-1": 984, "symmetry": "A (∥ b)", "relative_intensity": 2, "raman_active": true, "kinetic_energy": "O 99%", "motion": "stretches B–O symmetrically"}, {"frequency_cm-1": 1009, "symmetry": "A (∥ b)", "relative_intensity": 0, "raman_active": true, "kinetic_energy": "O 99%", "motion": "stretches B–O symmetrically"}, {"frequency_cm-1": 1223, "symmetry": "B (⊥ b)", "relative_intensity": 100, "raman_active": true, "kinetic_energy": "B 74%, O 25%", "motion": "stretches B–O antisymmetrically"}, {"frequency_cm-1": 1226, "symmetry": "A (∥ b)", "relative_intensity": 87, "raman_active": true, "kinetic_energy": "B 74%, O 26%", "motion": "stretches B–O antisymmetrically"}, {"frequency_cm-1": 1254, "symmetry": "B (⊥ b)", "relative_intensity": 22, "raman_active": true, "kinetic_energy": "B 69%, O 30%", "motion": "stretches B–O antisymmetrically"}, {"frequency_cm-1": 1263, "symmetry": "A (∥ b)", "relative_intensity": 5, "raman_active": true, "kinetic_energy": "B 70%, O 30%", "motion": "stretches B–O antisymmetrically"}, {"frequency_cm-1": 1283, "symmetry": "A (∥ b)", "relative_intensity": 38, "raman_active": true, "kinetic_energy": "B 71%, O 29%", "motion": "stretches B–O antisymmetrically"}, {"frequency_cm-1": 1295, "symmetry": "B (⊥ b)", "relative_intensity": 2, "raman_active": true, "kinetic_energy": "B 72%, O 27%", "motion": "stretches B–O antisymmetrically"}, {"frequency_cm-1": 1314, "symmetry": "A (∥ b)", "relative_intensity": 86, "raman_active": true, "kinetic_energy": "B 72%, O 28%", "motion": "stretches B–O antisymmetrically"}, {"frequency_cm-1": 1335, "symmetry": "B (⊥ b)", "relative_intensity": 91, "raman_active": true, "kinetic_energy": "B 72%, O 28%", "motion": "stretches B–O antisymmetrically"}]}, "structure": {"cell": {"a": 7.351, "b": 9.45, "c": 6.007, "beta": 113.42}, "sites": [["Bi", "2a", 0, -0.0005, 0], ["Ga", "4c", 0.2248, 0.2219, 0.5557], ["Al", "2a", 0, 0.554, 0], ["B", "2b", 0, 0.4998, 0.5], ["B", "2b", 0, 0.9442, 0.5], ["B", "4c", 0.222, 0.2776, 0.0556], ["O", "2b", 0, 0.0896, 0.5], ["O", "2b", 0, 0.3535, 0.5], ["O", "4c", 0.0672, 0.5717, 0.3461], ["O", "4c", 0.0919, 0.8763, 0.3731], ["O", "4c", 0.1719, 0.2013, 0.2169], ["O", "4c", 0.1975, 0.421, 0.0286], ["O", "4c", 0.1999, 0.7031, 0.0842]], "relaxed_in": "r²SCAN", "starting_structure": "a calculated one from the Materials Project"}, "ground_state": {"method": "r²SCAN", "program": "dft", "energy_above_hull_meV_per_atom": 8, "magnetic_order": "none"}, "notes_on_the_results": {"notes": ["The second strongest line, at 1335 cm⁻¹, is 91% as strong as the strongest, so a small error could make them change places.", "The Born charges, as means over directions and each element's atoms, are 4.57 for Bi, 3.48 for Ga, 3.32 for Al, 2.26 for B and −1.99 for O. A line's dipole needn't follow from the mean Born charges, since their principal values run from 0.85 to 3.45 for B and from −2.88 to −1.06 for O.", "The remaining notes are on the crystal's structure and ground state.", "Without spin–orbit coupling, a wide gap in r²SCAN of an oxide of Bi is typically within about 10% of the measured edge of absorption."]}, "run_times": {"this_property": ["r²SCAN DFPT Γ-point phonons, permittivity and Born charges with their ground state (20 atoms, 45 k-points, further k-points of its own for the field's response): 74 s on 16 vCPUs (Intel Xeon)."]}}